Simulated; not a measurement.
{"formula": "ZnSn2F6", "space_group": "P2_1/c", "property": "band gap under pressure", "method": {"name": "r²SCAN, from cells of slightly less and more volume with the shape and atoms relaxed, at 0 K", "program": "dft", "known_error": "In our tests of r²SCAN on nine mostly stiff crystals without moments, the gap's dE/d ln V was on average 1.0 eV from the measured one and its dE/dP 7 meV per GPa, though a soft crystal's error per GPa can be many times that."}, "notes": ["The slopes leave out spin–orbit coupling, which can change them.", "The remaining notes are on the crystal's structure and ground state.", "The gap of a halide in r²SCAN is typically 25 to 35% too narrow, by our tests."], "caution": "Some of these results are doubtful; see the notes after them.", "structure": {"cell": {"a": 5.561, "b": 7.785, "c": 9.165, "beta": 124.12}, "sites": [["Zn", "2a", 0, 0, 0], ["Sn", "4e", 0.2749, 0.1281, 0.7435], ["F", "4e", 0.1853, 0.11, 0.2384], ["F", "4e", 0.2889, 0.6965, 0.6062], ["F", "4e", 0.2969, 0.1322, 0.9807]], "relaxed_in": "r²SCAN", "starting_structure": "a calculated one from the Alexandria database"}, "values": {"gap_slope_with_pressure_meV_per_GPa": -121, "gap_slope_with_log_volume_eV": 1.2, "least_direct_gap_slope_with_log_volume_eV": 0.13, "hydrostatic_bulk_modulus_GPa": 9.9}, "ground_state": {"method": "r²SCAN", "program": "dft", "energy_above_hull_meV_per_atom": 22, "band_gap_eV": 4.4, "band_gap_with_spin_orbit_eV": 4.35, "magnetic_order": "none"}, "notes_on_the_results": {"notes": ["With 2% less and more volume (steps of 0.02 in ln V), and the shape and atoms relaxed, the pressure changes by +0.21 and −0.19 GPa, which is a bulk modulus of 9.9 GPa. Each 1% of volume changes a by 0.17%, b by 0.17% and c by 0.70%, and the angles too.", "The r²SCAN gap changes by −24 meV when squeezed and by +24 meV when stretched, so dE/d ln V is 1.20 eV and dE/dP is −121.2 meV per GPa.", "The least direct gap changes by −3 meV when squeezed and by +2 meV when stretched, so its dE/d ln V is 0.13 eV and its dE/dP is −13.6 meV per GPa.", "A slope of under 1 eV in the volume is within the method's error, so even its sign is unsure."]}, "run_times": {"this_property": ["r²SCAN relaxation in a fixed cell, 9 runs (18 atoms, 120 k-points): from 11 s (1 step) to 24 s (5 steps) on 16 vCPUs (AMD EPYC), summing to 2.5 min.", "r²SCAN single point with band energies, 3 runs (18 atoms, 36 k-points): from 8 s (bands at 56 k-points) to 9 s (bands at 54 k-points) on 16 vCPUs (AMD EPYC), summing to 26 s.", "Together these used 47 vCPU-minutes."]}}